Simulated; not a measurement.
{"formula": "Sr2RhNbO6", "space_group": "Fm-3m", "property": "Bader charges", "method": {"name": "r²SCAN, with Bader's analysis of the density", "program": "our DFT code", "known_error": "In our tests on over 100 crystals, our DFT code's and VASP's mean charges of an element differed by 0.01 e in the median, and by about 0.3 e at most, in perchlorates, where our DFT code's match a calculation with all the electrons."}, "notes": ["A Bader charge is not an oxidation state: in a salt it's usually smaller, and in an alloy it also counts how the atoms share the space.", "Our own script averages the atoms' charges, and gives any maximum of the density on a bond between two like atoms of a non-metal or metalloid to those atoms.", "The remaining notes are on the crystal's structure and ground state.", "In our tests on compounds of Rh, Ir, Pd, Pt or Au with oxygen or a halogen, the gap in r²SCAN was typically 30 to 50% narrower than HSE06's, which may itself be too wide."], "structure": {"cell": {"a": 7.949}, "sites": [["Sr", "8c", 0.25, 0.25, 0.25], ["Rh", "4a", 0, 0, 0], ["Nb", "4b", 0.5, 0.5, 0.5], ["O", "24e", 0.2525, 0, 0]], "relaxed_in": "r²SCAN", "starting_structure": "a calculated one from the Alexandria database"}, "values": {"mean_charges_e": {"Sr": 1.65, "Rh": 1.47, "Nb": 2.79, "O": -1.26}, "mean_basin_volumes_Å3": {"Sr": 16.1, "Rh": 11.0, "Nb": 8.6, "O": 12.3}}, "ground_state": {"method": "r²SCAN", "program": "our DFT code", "energy_above_hull_meV_per_atom": 8, "magnetic_order": "none"}, "notes_on_the_results": {"notes": ["The remaining notes are on the crystal's structure and ground state.", "The crystal lies 8 meV per atom above another structure of this formula, one from our own calculations in space group P2_1/c."]}, "run_times": {"this_property": ["Our DFT code, r²SCAN single point with Bader charges (10 atoms, 7×7×7 k-mesh): 9 s on 4 vCPUs (AMD EPYC)."]}}